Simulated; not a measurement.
{"formula": "Sc5Rh4Si6", "space_group": "Immm", "property": "optical response and colour of a metal", "method": {"name": "r²SCAN", "program": "dft", "known_error": "In our tests on 21 metals, its reflectance near 633 nm missed the measured one by 4 percentage points in the median, but by 19 to 28 in copper, TiN and AuAl₂, and in an earlier test by 38 in VN."}, "notes": ["The spectrum is that of independent particles, without local fields or spin–orbit coupling. The free electrons' damping isn't calculated, but taken as 0.1 eV. The transitions between bands are smeared by 0.1 eV, and their lifetimes, which would smooth peaks and dips, are left out.", "A reflectance is a flat surface's at normal incidence, and the colour is that of its mirror reflection in daylight. They and ε are means over polarisations. The film is free-standing and has that mean ε, and the sunlight is AM1.5G. The sphere is far smaller than the wavelength, and a value for a range is a mean over photon energy. The dip is the lowest clear local minimum from 390 to 750 nm, and its place is only rough.", "The lowest plasmon is taken as the first energy at which ε₁ rises through zero with an ε₂ under 2, or under 5 if that zero is sharp. The strongest peak of energy loss can lie far higher. Over 8 eV ε₁ often grazes zero, so the plasmon can be many eV wide, and another zero could have counted. Its energy hasn't been tested against measurement."], "values": {"unscreened_plasma_energy_of_free_electrons_eV": 2.65, "least_unscreened_plasma_energy_over_polarisations_eV": 1.56, "polarisation_of_plasmon_and_onset": "along a", "lowest_plasmon_eV": 18.83, "interband_onset_eV": null, "reflectance_percent": {"450 nm": 47, "550 nm": 45, "633 nm": 42, "650 nm": 42}, "permittivity_at_633_nm": {"ε1": 7.6, "ε2": 14}, "dip_in_reflectance": {"wavelength_nm": 630, "reflectance_percent": 42}, "interband_ε2": {"0.5 eV": 42, "0.75 eV": 35, "1 eV": 21, "1.25 eV": 20, "1.5 eV": 20, "2 eV": 14, "3 eV": 15, "5 eV": 8.2}, "colour_CIELAB": {"L*": 73, "a*": -2, "b*": -3, "C*": 3}, "sunlight_absorbed_by_an_opaque_piece_percent": 50, "daylight_through_a_10_nm_film_percent": 27, "width_of_hyperbolic_range_eV": 0.0, "absorption_of_a_small_sphere_in_water_um2_per_um3": {"400 to 700 nm": 13, "700 to 1350 nm": 6.5}, "mean_interband_ε2_from_800_to_2500_nm": 26}, "structure": {"cell": {"a": 3.996, "b": 9.263, "c": 13.247}, "sites": [["Sc", "2a", 0, 0, 0], ["Sc", "4h", 0, 0.1728, 0.5], ["Sc", "4i", 0, 0, 0.274], ["Rh", "8l", 0, 0.2662, 0.1704], ["Si", "4j", 0.5, 0, 0.4112], ["Si", "8l", 0, 0.366, 0.3466]], "relaxed_in": "r²SCAN", "starting_structure": "a calculated one, made by putting other elements into a structure from the Materials Project or the Crystallography Open Database and relaxing it with the learned potential PET-OMat"}, "ground_state": {"method": "r²SCAN", "program": "dft", "energy_above_hull_meV_per_atom": 8, "magnetic_order": "none"}, "notes_on_the_results": {"notes": ["The free electrons' plasma energy is 2.65 eV (3.7 along a, 2.2 along b and 1.6 along c). The plasmon is given for light polarised along a, where the crystal conducts best. That polarisation's ε₁ first rises through zero at 0.98 eV, but with an ε₂ of 19 that is too damped to count as a plasmon. The lowest zero that is sharp, or has little loss, is the plasmon at 18.83 eV.", "Up to 8 eV, the mean ε₂ of the transitions between bands has a local peak of 18 at 2.5 eV. For light polarised along a, the ε₂ of the transitions between bands is already over 1 at 0.3 eV, the lowest energy that is looked at, so no onset is given. A clear window, in which it stays under 1 just above the plasmon, is looked for only where the plasmon lies under 5 eV.", "At 633 nm, depending on the polarisation, it reflects 44% along a, 44% along b and 39% along c, a contrast of 5 points.", "The absorption of a small sphere of it in water has no strong, clear peak between 0.5 and 5 eV, but rises to 53 μm² per μm³ by 5 eV. The sphere's plasmon needs ε₁ near −3.5 and a small ε₂.", "From 3.53 eV to 4.13 eV, ε₁ is negative for one polarisation and positive for another, and that is the widest of several such stretches. But to count as hyperbolic it has to be larger in size than ε₂ in both, and no such range is 0.05 eV wide. Within that stretch it comes nearest at 4.00 eV, where ε is −0.12 + 9.7i along a, 0.99 + 11i along b and −0.99 + 10i along c."]}, "run_times": {"this_property": ["r²SCAN single point with independent-particle optics (15 atoms, 288 k-points, 144-point k-mesh for the optics, 194 bands, k·p interpolation between the k-points): 41 s on 16 vCPUs (AMD EPYC)."]}}